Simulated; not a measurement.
{"formula": "Hf2AuC", "space_group": "Cmcm", "property": "Mössbauer parameters", "of": {"nucleus": "197Au"}, "method": {"name": "r²SCAN", "program": "dft", "known_error": "Those of linear gold(I) were 11 to 38% too small, and those of square-planar gold(III) up to 1.9 mm/s off, most of all where the measured one is near zero."}, "notes": ["Spin–orbit coupling is left out, which can move the gradients at and beside Hf and Au. In our tests it moved some heavy elements' by next to nothing, and Bi's in Bi₂Se₃ by over half.", "The line was fitted to shifts from −1.47 to +2.45 mm/s, so one outside that range may be further off."], "values": {"sites": {"Au": {"isomer_shift_mm_per_s": null, "quadrupole_splitting_mm_per_s": 2.66, "Vzz_1e21_V_per_m2": 25.1, "asymmetry": 0.13, "Vzz_axis": "along a"}}}, "structure": {"cell": {"a": 3.23, "b": 17.178, "c": 4.624}, "sites": [["Hf", "4c", 0, 0.1046, 0.25], ["Hf", "4c", 0, 0.2895, 0.25], ["Au", "4c", 0, 0.4549, 0.25], ["C", "4c", 0, 0.6971, 0.25]], "relaxed_in": "r²SCAN", "starting_structure": "a calculated one from the Open Quantum Materials Database"}, "ground_state": {"method": "r²SCAN", "program": "dft", "energy_above_hull_meV_per_atom": 5, "magnetic_order": "none"}, "notes_on_the_results": {"notes": ["The parameters are for atoms at rest. Velocities are for the γ ray of 77.3 keV. The splitting has the sign of eQVzz, for the ground level's tabulated quadrupole moment Q of +547 mb (Stone, IAEA, INDC(NDS)-0833, 2021).", "At Au the isomer shift comes out as +4.61 mm/s.", "By Löwdin's projections in the DFT code, Au's d orbitals hold 9.55 electrons, and dxy + dx²−y² − (dxz + dyz)/2 − dz² is −0.06, with z along the axis of Vzz. These counts move charge from anions to cations, so they compare only between sites with like neighbours, and to about 0.03 electron. A positive imbalance makes Vzz more positive, but uneven p orbitals, which aren't counted, often outweigh it.", "The isomer shift is against a source in Pt, from the density at the nucleus by a straight line that is fitted to the measured shifts of 12 sites. It misses those by nearly a fifth of their range, so the shift isn't given as a value."]}, "run_times": {"this_property": ["r²SCAN single point with electric field gradients (8 atoms, 3,000 k-points): 1.9 min on 4 vCPUs (Intel Xeon).", "r²SCAN single point with electric field gradients on a coarser k-mesh as a check (8 atoms, 1,440 k-points): 1.8 min on 4 vCPUs (Intel Xeon).", "r²SCAN single point (8 atoms, 825 k-points): 47 s on 4 vCPUs (AMD EPYC).", "Together these used 18 vCPU-minutes."]}}